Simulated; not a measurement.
{"formula": "La8Ir4Ag", "space_group": "C2/m", "property": "electric field gradients and quadrupole couplings", "method": {"name": "r²SCAN", "program": "dft", "known_error": "These runs use's own PAW data, which differ from the ground state's."}, "notes": ["The gradients are for atoms at rest. Vzz is the tensor's principal value of largest size. A coupling is the size of eQVzz/h, for the isotope's tabulated quadrupole moment Q (Stone, IAEA, INDC(NDS)-0833, 2021). A site's number counts its element's sites in the structure's order.", "Spin–orbit coupling is left out, which can move the gradients at and beside Ir. In our tests it moved some heavy elements' by next to nothing, and Bi's in Bi₂Se₃ by over half."], "caution": "Some of these results are doubtful; see the notes after them.", "values": {"sites": {"La1": {"Vzz_1e21_V_per_m2": -6.83, "asymmetry": 0.1, "isotope": "139La", "quadrupole_coupling_size_MHz": 34.0, "highest_NQR_line_MHz": 7.28}, "La2": {"Vzz_1e21_V_per_m2": 4.27, "asymmetry": 0.47, "isotope": "139La", "quadrupole_coupling_size_MHz": 21.3, "highest_NQR_line_MHz": 4.45}, "La3": {"Vzz_1e21_V_per_m2": 5.7, "asymmetry": 0.54, "isotope": "139La", "quadrupole_coupling_size_MHz": 28.4, "highest_NQR_line_MHz": 5.9}, "La4": {"Vzz_1e21_V_per_m2": 4.56, "asymmetry": 0.49, "isotope": "139La", "quadrupole_coupling_size_MHz": 22.7, "highest_NQR_line_MHz": 4.75}, "Ir1": {"Vzz_1e21_V_per_m2": -27.2, "asymmetry": 0.39, "Vzz_axis": "towards a neighbouring La", "isotope": "191Ir", "quadrupole_coupling_size_MHz": 537, "highest_NQR_line_MHz": 275}, "Ir2": {"Vzz_1e21_V_per_m2": -15.8, "asymmetry": 0.02, "Vzz_axis": "at 66° to its shortest bond (to La)", "isotope": "191Ir", "quadrupole_coupling_size_MHz": 312, "highest_NQR_line_MHz": 156}, "Ag": {"Vzz_1e21_V_per_m2": 6.41, "asymmetry": 0.44}}}, "structure": {"cell": {"a": 18.33, "b": 4.281, "c": 12.44, "beta": 123.92}, "sites": [["La", "4i", 0.0799, 0, 0.6639], ["La", "4i", 0.1761, 0, 0.0246], ["La", "4i", 0.277, 0, 0.4028], ["La", "4i", 0.4527, 0, 0.7628], ["Ir", "4i", 0.1216, 0, 0.434], ["Ir", "4i", 0.3644, 0, 0.1587], ["Ag", "2a", 0, 0, 0]], "relaxed_in": "r²SCAN", "starting_structure": "a calculated one from the Alexandria database"}, "ground_state": {"method": "r²SCAN", "program": "dft", "energy_above_hull_meV_per_atom": 25, "magnetic_order": "none"}, "notes_on_the_results": {"notes": ["By Löwdin's projections in the DFT code, Ir1's d orbitals hold 8.11 electrons, and dxy + dx²−y² − (dxz + dyz)/2 − dz² is −0.03, with z along the axis of Vzz; Ir2's d orbitals hold 8.10 electrons, and dxy + dx²−y² − (dxz + dyz)/2 − dz² is −0.03, with z along the axis of Vzz. These counts move charge from anions to cations, so they compare only between sites with like neighbours, and to about 0.03 electron. A positive imbalance makes Vzz more positive, but uneven p orbitals, which aren't counted, often outweigh it.", "The gradient at Ir1 and Ir2 is less sure than the known error says.", "At La1, La2, La3, La4 and Ag, a coarser mesh of k-points may change the gradient by up to a quarter, or by 0.04 × 10²¹ V/m² where it is small."]}, "run_times": {"this_property": ["r²SCAN single point with electric field gradients (13 atoms, 480 k-points): 1.7 min on 16 vCPUs (Intel Xeon).", "r²SCAN single point with electric field gradients on a coarser k-mesh as a check (13 atoms, 240 k-points): 3.1 min on 4 vCPUs (Intel Xeon).", "r²SCAN single point (13 atoms, 240 k-points): 32 s on 16 vCPUs (AMD EPYC).", "Together these used 48 vCPU-minutes."]}}